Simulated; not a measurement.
{"formula": "K3Sb4O10(BO3)", "space_group": "P-1", "property": "Mössbauer parameters", "of": {"nucleus": "121Sb"}, "method": {"name": "r²SCAN", "program": "dft", "known_error": "In our tests its isomer shifts missed 16 measured ones by 0.5 mm/s on average, and its quadrupole couplings missed 83 measured ones of various elements, three of them Sb's, by 10% in the median."}, "notes": ["The parameters are for atoms at rest. Velocities are for the γ ray of 37.13 keV. The coupling is eQVzz, for the ground level's tabulated quadrupole moment Q of −543 mb (Stone, IAEA, INDC(NDS)-0833, 2021). A site's number counts its element's sites in the structure's order.", "The isomer shift is against InSb, from the density at the nucleus by a straight line that is fitted to the measured shifts of 16 sites. In our tests that line put InSb itself at +0.47 mm/s, and not at zero. How well it ranks similar crystals hasn't been tested.", "Spin–orbit coupling is left out, which can move the gradients at and beside Sb. In our tests it moved some heavy elements' by next to nothing, and Bi's in Bi₂Se₃ by over half.", "Where the asymmetry is near 1, the signs and Vzz's axis say little.", "The remaining notes are on the crystal's structure and ground state.", "The gap in r²SCAN is typically 20 to 30% too narrow, by our tests."], "values": {"sites": {"Sb1": {"isomer_shift_mm_per_s": 8.57, "quadrupole_coupling_mm_per_s": 3.17, "Vzz_1e21_V_per_m2": -7.23, "asymmetry": 0.75, "Vzz_axis": "towards a neighbouring O"}, "Sb2": {"isomer_shift_mm_per_s": 8.65, "quadrupole_coupling_mm_per_s": 1.63, "Vzz_1e21_V_per_m2": -3.71, "asymmetry": 0.87, "Vzz_axis": "at 34° to its shortest bond (to O)"}, "Sb3": {"isomer_shift_mm_per_s": 8.42, "quadrupole_coupling_mm_per_s": -3.03, "Vzz_1e21_V_per_m2": 6.9, "asymmetry": 0.73, "Vzz_axis": "at 14° to its shortest bond (to O)"}, "Sb4": {"isomer_shift_mm_per_s": 7.77, "quadrupole_coupling_mm_per_s": -3.17, "Vzz_1e21_V_per_m2": 7.24, "asymmetry": 0.37, "Vzz_axis": "at 67° to its shortest bond (to O)"}}, "mean_isomer_shift_mm_per_s": 8.35}, "structure": {"cell": {"a": 7.147, "b": 7.25, "c": 13.294, "alpha": 82.13, "beta": 79.99, "gamma": 62.93}, "sites": [["K", "2i", 0.1164, 0.0831, 0.0596], ["K", "2i", 0.2875, 0.2899, 0.8056], ["K", "2i", 0.3063, 0.2807, 0.5305], ["Sb", "2i", 0.1648, 0.7075, 0.2911], ["Sb", "2i", 0.1703, 0.2042, 0.2934], ["Sb", "2i", 0.3159, 0.8105, 0.7134], ["Sb", "2i", 0.4222, 0.4314, 0.1051], ["B", "2i", 0.1591, 0.7699, 0.5232], ["O", "2i", 0.0512, 0.1503, 0.4356], ["O", "2i", 0.0655, 0.4922, 0.3319], ["O", "2i", 0.0997, 0.7138, 0.7601], ["O", "2i", 0.1348, 0.1043, 0.6923], ["O", "2i", 0.1626, 0.6909, 0.14], ["O", "2i", 0.228, 0.6799, 0.4311], ["O", "2i", 0.2635, 0.2711, 0.15], ["O", "2i", 0.2712, 0.9164, 0.2534], ["O", "2i", 0.3224, 0.7493, 0.5729], ["O", "2i", 0.321, 0.8282, 0.8631], ["O", "2i", 0.4119, 0.4111, 0.9608], ["O", "2i", 0.4491, 0.1151, 0.34], ["O", "2i", 0.4651, 0.4846, 0.2492]], "relaxed_in": "r²SCAN", "starting_structure": "a measured one from the Crystallography Open Database"}, "ground_state": {"method": "r²SCAN", "program": "dft", "energy_above_hull_meV_per_atom": 0, "magnetic_order": "none"}, "notes_on_the_results": {"notes": ["By Löwdin's projections, Sb1's valence shell holds 0.96 s and 1.75 p electrons, of which the p orbital along the axis of Vzz holds 0.59 electrons, and the two across it 0.58 each on average; Sb3's valence shell holds 0.97 s and 1.76 p electrons, of which the p orbital along the axis of Vzz holds 0.58 electrons, and the two across it 0.59 each on average; Sb4's valence shell holds 1.00 s and 1.77 p electrons, of which the p orbital along the axis of Vzz holds 0.57 electrons, and the two across it 0.60 each on average. These counts move charge from anions to cations, so they compare only between sites with like neighbours, and to about 0.03 electron. In our tests an imbalance of under 0.2 electron followed the gradient poorly. In a few test crystals an s electron was worth about −19 mm/s of shift, and a p electron +1."]}, "run_times": {"this_property": ["r²SCAN single point with electric field gradients (42 atoms, 80 k-points): 34 s on 16 vCPUs (AMD EPYC).", "r²SCAN single point (42 atoms, 80 k-points): 45 s on 16 vCPUs (AMD EPYC).", "Together these used 21 vCPU-minutes."]}}